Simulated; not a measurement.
{"step": "MoN(CO)* → Mo(CO)* + N*", "face": "Mo(110)", "about": "Part of a network of reactions for the thermal atomic layer deposition of Mo on itself. The slab was cut from the crystal at rev-vdW-DF2's lattice (a = 3.149 Å), and is 6.7 Å thick, with its lowest 50% of atoms held. In rev-vdW-DF2's tests of this slab with Cl, CO and an adatom, a finer k-mesh than the energies' moved an energy of adsorption by up to 0.03 eV (1.5%), a wider cell (where the site was the same) by 0.02 eV (0.8%), and more held layers by 0.02 eV (0.9%), where the percentages are of those energies' mean size. ", "method": "Plane-wave PAW DFT in our DFT code. rev-vdW-DF2 made the structures and vibrations, from starts that learned potentials proposed, and r²SCAN+rVV10, optB88-vdW and RPBE are single points on those structures. optB88-vdW is close kin to rev-vdW-DF2, so their agreement shows little, and RPBE has no dispersion, so it binds large fragments too weakly. A star marks what is adsorbed. Each fragment is alone in its cell on a clean face, where a film that grows is crowded and rough. Energies are electronic, with no zero-point energy unless they say so. The slab is Mo64, with its lowest 32 atoms held, in a cell of 1.12 nm² by 22.5 Å, with a dipole correction. Its k-mesh is 2×2 shifted for structures and 3×3 for energies, which are extrapolated from a Gaussian smearing of 0.2 eV. Each energy had a search for lower electronic states. rev-vdW-DF2's also tested for a magnet, and the other methods have spin only where it found one. Wavenumbers are with the slab held still, so by the reduced mass the stretch of a bond to one of its atoms is too low, by up to about half where that atom is much the lighter. Reactants and products are each at their lowest found, and apart, from runs that aren't among those timed here. Atoms count as bonded within 1.22 times the sum of their covalent radii plus 0.1 Å, and hollows of different stacking aren't told apart.", "search": "The learned potential PET-MAD began 18 scans and 40 guesses with the bonds half made, and refined the lowest, which it also tried at 24 other places. Another learned potential climbed from 32 copies of the lowest tops. DFT tried 4 of the lowest paths, and a lower one may exist. Moves between sites and conformers are taken to be faster than the step. One calculator jumped between all these structures, which is the likely cause of any warning on its trajectory's energy.", "known_errors": ["Against 15 barriers of small molecules on Ru, Rh, Ir and NiAl, derived from measurements (three are those of functionals that match molecular beams, one of them RPBE), the mean absolute error was 0.41 eV (46% of the mean size) in rev-vdW-DF2, 0.50 (55%) in r²SCAN+rVV10, 0.35 (39%) in optB88-vdW and 0.16 (18%) in RPBE. On average rev-vdW-DF2 put the 7 from the gas 0.56 eV (77%) too low, the 5 splittings on the surface 0.29 eV (31%) too low and the 3 recombinations 0.28 eV (22%) too high. In rev-vdW-DF2, 29 differences between them of over 0.2 eV (0.87 on average) were 58% off, and 86% had the right sign. So rev-vdW-DF2 missed our pass mark (0.2 eV and 25%, with differences under 50% off and 85% right in sign). RPBE met it. Trends between faces are barely tested. No measured case had a halogen, a precursor or a large ligand, or was on Mo or a silicide.", "In all 26 whole reactions that were checked against tabulated enthalpies (of metal halides, carbonyls and RuO₄), all four methods put the way from the gaseous precursor to the film too far uphill, by a mean 1.6 to 1.9 eV a molecule (47% to 57% of the mean size). Their spread doesn't show this error, and how it's shared among the steps is unknown.", "A random 162 steps were searched again on PET-MAD alone, about three times as hard and from another seed. In rev-vdW-DF2 its top was over 0.1 eV lower (about 14% of a typical barrier) in 24, and that much higher in 11. Only 10 of the lower ones were converged saddles that lead to the products, and those were at most 0.5 eV lower.", "As a test of the program alone, VASP made r²SCAN+rVV10 single points on the same structures for 1099 steps of smaller fragments without spin. Its barriers differed from our DFT code's by a mean 0.004 eV (0.6% of their mean size), and by at most 0.03."], "outcome": "The top is a saddle that was converged on DFT's forces, with a negative curvature along its mode. DFT relaxations from its two sides gave the structures before and after it. Those could stop at 0.05 eV/Å, so either may be a shelf and no true minimum.", "top_above_the_reactants_eV": {"rev-vdW-DF2": 0.63, "r²SCAN+rVV10": 0.63, "optB88-vdW": 0.64, "RPBE": 0.7, "range": "0.07 eV, 11% of their mean size (0.01 eV without RPBE)"}, "reaction_energy_eV": {"rev-vdW-DF2": 0.43, "r²SCAN+rVV10": 0.47, "optB88-vdW": 0.44, "RPBE": 0.48, "range": "0.05 eV, 11% of their mean size (0.04 eV without RPBE)", "signs": "agree"}, "rates": {"about": "By transition-state theory, at kT/h over the highest in free energy of the top and the two sides, with no tunnelling, diffusion or count of equivalent paths. Where two fragments meet, a constant is per site, and is to be multiplied by both coverages. The adsorbate's atoms vibrate harmonically on a rigid slab, with imaginary modes and those under 50 cm⁻¹ raised to that, which understates the entropy of what is loosely bound.", "°C": [200, 300, 400], "forward": {"rev-vdW-DF2_zero_point_change_to_the_top_eV": -0.05, "rev-vdW-DF2_prefactor_over_the_top_at_300_°C_per_s": "4.8e+12", "log10_rate_constant_per_s": {"rev-vdW-DF2": [6.5, 7.6, 8.4], "r²SCAN+rVV10": [6.4, 7.5, 8.3], "optB88-vdW": [6.3, 7.4, 8.2], "RPBE": [5.7, 6.9, 7.8], "range": [0.8, 0.7, 0.6], "range_without_RPBE": [0.2, 0.2, 0.2]}}, "backward": {"rev-vdW-DF2_zero_point_change_to_the_top_eV": -0.01, "rev-vdW-DF2_prefactor_over_the_top_at_300_°C_per_s": "5.2e+12", "log10_rate_constant_per_s": {"rev-vdW-DF2": [10.8, 11.1, 11.4], "r²SCAN+rVV10": [11.1, 11.4, 11.6], "optB88-vdW": [10.7, 11.0, 11.3], "RPBE": [10.5, 10.9, 11.2], "range": [0.6, 0.5, 0.4], "range_without_RPBE": [0.4, 0.4, 0.3]}}}, "in_rev-vdW-DF2": {"apart": {"MoN(CO)*": "Mo to 4 Mo; C to 1 Mo; N to 3 Mo", "Mo(CO)*": "Mo to 4 Mo; C to 3 Mo; O to 1 Mo", "N*": "N to 3 Mo"}, "along_the_path": {"before": {"eV_against_the_top_on_the_structures_mesh": -0.51, "parting_Mo1–N4_Å": 2.17, "bonded": "Mo to 4 Mo; C to 3 Mo; O to 2 Mo; N to 3 Mo"}, "top": {"eV_against_the_top_on_the_structures_mesh": 0.0, "parting_Mo1–N4_Å": 3.02, "bonded": "Mo to 4 Mo; C to 3 Mo; O to 1 Mo; N to 4 Mo"}, "after": {"eV_against_the_top_on_the_structures_mesh": -0.11, "parting_Mo1–N4_Å": 3.48, "bonded": "Mo to 4 Mo; C to 3 Mo; O to 1 Mo; N to 3 Mo"}}, "at_the_top": {"bonds_to_the_slab_Å": {"Mo1–Mo(s)": [2.43, 2.45, 2.86, 3.02], "C2–Mo(s)": [2.15, 2.31, 2.37], "O3–Mo(s)": [2.09], "N4–Mo(s)": [1.95, 1.95, 2.42, 2.62]}, "own_bonds_Å": {"Mo1–C2": 2.05, "C2–O3": 1.31}, "bader_charge_e": -2.05, "bader_charges_e": {"Mo1": 0.35, "C2": -0.1, "O3": -1.06, "N4": -1.23}, "work_function_eV": {"clean": 4.84, "with_it": 4.61}, "d_band_centre_of_the_bonded_atoms_when_clean_eV": -0.21, "largest_move_of_a_slab_atom_Å": 0.2, "wavenumbers_cm-1": "138i 100 124 156 203 322 344 392 459 499 521 1182", "structure_Å": "Mo1 0.00 0.00 1.93; C2 -0.54 1.95 1.62; O3 -0.34 3.12 2.18; N4 1.05 -2.74 1.20; Mo(s) 1.93 -1.41 0.08; Mo(s) 1.02 1.13 0.04; Mo(s) -0.89 -1.37 0.10; Mo(s) -1.82 1.19 0.08; Mo(s) 0.02 3.69 0.20; Mo(s) 2.78 -3.98 0.06; Mo(s) 0.02 -3.97 0.09"}}, "run_times": ["a search for a fragment's poses with the learned potential PET-MAD (68 atoms): 398 s on 16 vCPUs (AMD EPYC).", "a search for a step's saddles with the learned potential PET-MAD (68 atoms): 332 s on 16 vCPUs (AMD EPYC).", "rev-vdW-DF2 search for a saddle and its ends in our DFT code, with the learned potential PET-MAD choosing the steps, 2 runs (68 atoms): 554 to 1,008 s each on 16 vCPUs (AMD EPYC).", "rev-vdW-DF2 relaxation of a slab in our DFT code (64 atoms): 29 s on 16 vCPUs (AMD EPYC).", "rev-vdW-DF2 single point on a slab in our DFT code, with a search for lower electronic states, 3 runs (64 to 68 atoms): 19 to 438 s each on 16 vCPUs (AMD EPYC).", "r²SCAN+rVV10 single point on a slab in our DFT code, with a search for lower electronic states, 2 runs (64 to 68 atoms): 123 to 215 s each on 16 vCPUs (AMD EPYC).", "optB88-vdW single point on a slab in our DFT code, with a search for lower electronic states, 2 runs (64 to 68 atoms): 37 to 76 s each on 16 vCPUs (AMD EPYC).", "RPBE single point on a slab in our DFT code, with a search for lower electronic states, 2 runs (64 to 68 atoms): 32 to 40 s each on 16 vCPUs (AMD EPYC).", "searches for saddles and their ends with a learned potential, and not DFT (68 atoms): 20 s on one shared H100.", "rev-vdW-DF2 force constants of an adsorbate by finite differences in our DFT code (68 atoms): 467 s on 16 vCPUs (AMD EPYC)."]}